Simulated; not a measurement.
{"formula": "La2PtSn3", "space_group": "Cm", "property": "Mössbauer parameters", "of": {"nucleus": "119Sn"}, "method": {"name": "r²SCAN", "program": "dft", "known_error": "In our tests its isomer shifts missed 27 measured ones by 0.12 mm/s on average, and its splittings were typically a quarter off, and too large for tin(II)."}, "notes": ["The parameters are for atoms at rest. Velocities are for the γ ray of 23.87 keV. The splitting has the sign of eQVzz, for the excited level's tabulated quadrupole moment Q of −132 mb (Stone, IAEA, INDC(NDS)-0833, 2021). A site's number counts its element's sites in the structure's order.", "The isomer shift is against CaSnO₃ or SnO₂, from the density at the nucleus by a straight line that is fitted to the measured shifts of 27 sites. How well it ranks similar crystals hasn't been tested.", "Spin–orbit coupling is left out, which can move the gradients at and beside Pt and Sn. In our tests it moved some heavy elements' by next to nothing, and Bi's in Bi₂Se₃ by over half."], "values": {"sites": {"Sn1": {"isomer_shift_mm_per_s": 2.09, "quadrupole_splitting_mm_per_s": 0.95, "Vzz_1e21_V_per_m2": -10.7, "asymmetry": 0.68, "Vzz_axis": "at 14° to its shortest bond (to Pt)"}, "Sn2": {"isomer_shift_mm_per_s": 2.02, "quadrupole_splitting_mm_per_s": 0.75, "Vzz_1e21_V_per_m2": -9.06, "asymmetry": 0.11, "Vzz_axis": "at 64° to its shortest bond (to Pt)"}, "Sn3": {"isomer_shift_mm_per_s": 1.93, "quadrupole_splitting_mm_per_s": -1.69, "Vzz_1e21_V_per_m2": 19.1, "asymmetry": 0.65, "Vzz_axis": "at 79° to its shortest bond (to Pt)"}}, "mean_isomer_shift_mm_per_s": 2.01}, "structure": {"cell": {"a": 11.694, "b": 4.721, "c": 7.599, "beta": 130.41}, "sites": [["La", "2a", 0, 0, 0], ["La", "2a", 0.1257, 0, 0.6077], ["Pt", "2a", 0.3866, 0, 0.5759], ["Sn", "2a", 0.3912, 0, 0.2146], ["Sn", "2a", 0.6819, 0, 0.9478], ["Sn", "2a", 0.7465, 0, 0.4177]], "relaxed_in": "r²SCAN", "starting_structure": "a calculated one from the Alexandria database"}, "ground_state": {"method": "r²SCAN", "program": "dft", "energy_above_hull_meV_per_atom": 70, "magnetic_order": "none"}, "notes_on_the_results": {"notes": ["By Löwdin's projections, Sn1's valence shell holds 1.44 s and 2.76 p electrons, of which the p orbital along the axis of Vzz holds 1.03 electrons, and the two across it 0.87 each on average; Sn2's valence shell holds 1.38 s and 2.74 p electrons, of which the p orbital along the axis of Vzz holds 1.00 electrons, and the two across it 0.87 each on average; Sn3's valence shell holds 1.43 s and 2.79 p electrons, of which the p orbital along the axis of Vzz holds 0.80 electrons, and the two across it 1.00 each on average. These counts move charge from anions to cations, so they compare only between sites with like neighbours, and to about 0.03 electron. In our tests an imbalance of under 0.2 electron followed the gradient poorly. In a few test crystals an s electron was worth about +3.6 mm/s of shift, and a p electron −0.4."]}, "run_times": {"this_property": ["r²SCAN single point with electric field gradients, 2 runs (6 atoms): 22 s (1,176 k-points) and 37 s (2,673 k-points) on 16 vCPUs (AMD EPYC).", "r²SCAN single point (6 atoms, 576 k-points): 52 s on 4 vCPUs (AMD EPYC).", "Together these used 19 vCPU-minutes."]}}